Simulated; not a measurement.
{"formula": "NiAu2Sn4", "space_group": "R-3m", "property": "electric field gradients and quadrupole couplings", "method": {"name": "r²SCAN", "program": "our DFT code", "known_error": "These runs use's own PAW data, which differ from the ground state's."}, "notes": ["The gradients are for atoms at rest. Vzz is the tensor's principal value of largest size. A coupling is the size of eQVzz/h, for the isotope's tabulated quadrupole moment Q (Stone, IAEA, INDC(NDS)-0833, 2021). A site's number counts its element's sites in the structure's order.", "Spin–orbit coupling is left out, which can move the gradients at and beside Au and Sn. In our tests it moved some heavy elements' by next to nothing, and Bi's in Bi₂Se₃ by over half.", "The remaining notes are on the crystal's structure and ground state.", "r²SCAN puts grey tin, the reference for Sn, about 0.1 eV per atom too far below white tin, the metal (against the real difference in Mehl et al., arXiv:2010.07168). So a metal's formation energy can be about 0.1 eV too high for each Sn atom, as our fit to measured intermetallics also finds, with a wide scatter. That changes its energy above the hull only where elemental Sn is a competing phase."], "caution": "Some of these results are doubtful; see the notes after them.", "structure": {"cell": {"a": 4.374, "c": 27.853}, "sites": [["Ni", "3a", 0, 0, 0], ["Au", "6c", 0, 0, 0.0928], ["Sn", "6c", 0, 0, 0.2003], ["Sn", "6c", 0, 0, 0.3697]], "relaxed_in": "r²SCAN", "starting_structure": "a calculated one from the Alexandria database"}, "values": {"sites": {"Ni": {"Vzz_1e21_V_per_m2": -1.88, "asymmetry": 0.02, "isotope": "61Ni", "quadrupole_coupling_size_MHz": 7.36, "highest_NQR_line_MHz": 3.68}, "Au": {"Vzz_1e21_V_per_m2": -8.07, "asymmetry": 0.03, "Vzz_axis": "along c (towards a neighbouring Ni)", "isotope": "197Au", "quadrupole_coupling_size_MHz": 107, "highest_NQR_line_MHz": 53.4}, "Sn1": {"Vzz_1e21_V_per_m2": 8.27, "asymmetry": 0.0}, "Sn2": {"Vzz_1e21_V_per_m2": 12.2, "asymmetry": 0.01}}}, "ground_state": {"method": "r²SCAN", "program": "our DFT code", "energy_above_hull_meV_per_atom": 61, "magnetic_order": "none"}, "notes_on_the_results": {"notes": ["By Löwdin's projections in our DFT code, Au's d orbitals hold 9.59 electrons, and dxy + dx²−y² − (dxz + dyz)/2 − dz² is +0.02, with z along the axis of Vzz. These counts move charge from anions to cations, so they compare only between sites with like neighbours, and to about 0.03 electron. A positive imbalance makes Vzz more positive, but uneven p orbitals, which aren't counted, often outweigh it.", "The gradient at Au is less sure than the known error says. Those of linear gold(I) were 11 to 38% too small, and those of square-planar gold(III) up to 1.9 mm/s off, most of all where the measured one is near zero.", "The gradient at Ni is less sure than the known error says. In our repeats of gradients over 0.3 × 10²¹ V/m² that passed our other checks, our DFT code's and VASP's sizes differed by over a quarter at 17 of 48 sites of Ni, against 4% of the sites of most other elements.", "At Ni, Sn1 and Sn2, a coarser mesh of k-points may change the gradient by up to a quarter, or by 0.04 × 10²¹ V/m² where it is small.", "The remaining notes are on the crystal's structure and ground state.", "The crystal's relaxation began in space group C2/m with 7 atoms in the primitive cell, and ended within 0.03 Å of the higher symmetry of space group R-3m.", "Another structure of this formula, one from Alexandria in space group C2/m, lies 53 meV per atom below the crystal."]}, "run_times": {"this_property": ["Our DFT code, r²SCAN single point with electric field gradients (7 atoms, 2,888 k-points): 33 s on 16 vCPUs (Intel Xeon).", "Our DFT code, r²SCAN single point with electric field gradients on a coarser k-mesh as a check (7 atoms, 1,200 k-points): 2.2 min on 4 vCPUs (Intel Xeon).", "Our DFT code, r²SCAN single point (7 atoms, 576 k-points): 13 s on 16 vCPUs (AMD EPYC).", "Together these used 21 vCPU-minutes."]}}